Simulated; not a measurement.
{"formula": "Zr4Mn4Si7", "space_group": "I4/mmm", "property": "relaxed structure and formation energy", "method": {"name": "r²SCAN", "program": "dft", "known_error": "On magnetic metals in our tests, it missed measured formation enthalpies by 0.08 eV per atom and volumes by 2% on average. Its competing phases and elements may have used one too. Put on one zero, their energies agreed within 0.13 meV per atom in nine of ten, but about one magnetic run in fifty ended in another state."}, "notes": ["A learned potential took the relaxation's first steps, and DFT finished it. No distortion of lower symmetry was looked for, except any that an order of spins or orbitals brings, so the crystal may be unstable against one.", "The hull is built from a list of measured and predicted phases of these elements, in the same method. Most of those were relaxed by a learned potential and then loosely by DFT, which in a few left the potential's cell as it was.", "In our tests the cohesive energies of 22 transition metals missed by 0.4 eV per atom on average, and a compound carries its elements' errors in proportion.", "The states at the Fermi level are averaged over about 0.1 eV.", "A label such as Zr1 counts that element's sites, in the structure's order.", "The formation energy is relative to ω-Zr (lower in r²SCAN than its usual form), antiferromagnetic δ-Mn (lower in r²SCAN than its usual form) and diamond Si.", "Our list of phases has no other structure of this formula, so none was compared.", "r²SCAN can give a metal moments that are too large, or that the real one lacks, and can choose the wrong order."], "values": {"formation_energy_eV_per_atom": -0.685, "energy_above_hull_meV_per_atom": 5, "cohesive_energy_eV_per_atom": 5.24, "band_gap_eV": 0.0, "states_at_fermi_level_per_eV_per_atom": 0.5, "unenhanced_sommerfeld_coefficient_mJ_per_K2_per_mol_of_atoms": 1.17, "density_g_per_cm3": 5.84, "volume_Å3_per_atom": 14.81, "magnetic_order": "antiferromagnetic", "kind_of_order_is_decided_in_this_method": true, "net_moment_μB_per_formula_unit": 0.0, "dimensions_of_bonding": 3, "is_polar": false, "nearest_neighbours_Å": {"Si–Si": 2.41, "Mn–Si": 2.42, "Zr–Si": 2.76}, "neighbours": {"Zr1 and Zr2": "7 Si at 2.76 to 2.89 Å, 4 Mn at 3.10 to 3.11 Å and 6 Zr (4 at 3.23 and 2 at 3.64 to 3.66 Å)", "Mn": "6 Si (2 at 2.42, 2 at 2.44 and 2 at 2.45 Å), 2 Mn at 2.56 Å and 4 Zr (2 at 3.10 and 2 at 3.11 Å) [distorted icosahedron]", "Si1": "2 Si at 2.55 and 2.57 Å (180° apart) and 8 Zr (4 at 2.88 and 4 at 2.89 Å)", "Si2": "4 Mn at 2.42 Å and 5 Zr (2 at 2.76, 1 at 2.85 and 2 at 2.88 Å)", "Si3": "1 Si at 2.41 Å, 4 Mn at 2.45 Å and 1 Zr at 2.79 Å", "Si4": "4 Mn at 2.44 Å and 4 Zr (2 at 2.77 and 2 at 2.88 Å)"}, "lowest_mixture_of_other_formulas": [{"formula": "ZrSi", "space_group": "Cmcm", "share_of_atoms": 0.533, "formation_energy_eV_per_atom": -0.98, "structure_is_from": "the Materials Project"}, {"formula": "Mn5Si3", "space_group": "P6_3/mcm", "share_of_atoms": 0.267, "formation_energy_eV_per_atom": -0.378, "structure_is_from": "the Materials Project"}, {"formula": "MnSi", "space_group": "P2_13", "share_of_atoms": 0.2, "formation_energy_eV_per_atom": -0.332, "structure_is_from": "the Materials Project"}], "energy_above_that_mixture_meV_per_atom": 5}, "structure": {"cell": {"a": 13.18, "c": 5.115}, "sites": [["Zr", "8h", 0.362, 0.362, 0], ["Zr", "8i", 0.1965, 0, 0], ["Mn", "16k", 0.148, 0.648, 0.25], ["Si", "4e", 0, 0, 0.2488], ["Si", "8h", 0.2091, 0.2091, 0], ["Si", "8i", 0.4085, 0, 0], ["Si", "8j", 0.2035, 0.5, 0]], "relaxed_in": "r²SCAN", "before_relaxation": {"source": "a calculated one from the Materials Cloud three-dimensional crystals database, as copied in the data set Massive Atomic Diversity", "space_group": "I4/mmm", "cell": {"a": 13.021, "c": 5.06}, "sites": [["Zr", "8h", 0.3609, 0.3609, 0], ["Zr", "8i", 0.1974, 0, 0], ["Mn", "16k", 0.1479, 0.6479, 0.25], ["Si", "4e", 0, 0, 0.2497], ["Si", "8h", 0.2098, 0.2098, 0], ["Si", "8i", 0.4083, 0, 0], ["Si", "8j", 0.2013, 0.5, 0]]}}, "run_times": {"relaxation_and_ground_state": ["The learned potential PET-OMat, first guess at the structure, which DFT may not use (30 atoms): 9 s on 4 vCPUs (AMD EPYC).", "r²SCAN single point (30 atoms, 24 k-points, spin-polarised): 29 s on 4 vCPUs (AMD EPYC).", "r²SCAN single point, 18 runs: from 9 s (30 atoms, 160 k-points, light settings) to 1.7 min (60 atoms, 96 k-points, spin-polarised, light settings) on 16 vCPUs, summing to 13 min.", "r²SCAN relaxation, 2 runs (spin-polarised): 37 s (30 atoms, 80 k-points, 7 steps) and 92 s (60 atoms, 40 k-points, 5 steps) on 16 vCPUs (AMD EPYC).", "r²SCAN single point, 11 runs (spin-polarised, light settings): from 47 s to 9.5 min (both of those: 30 atoms, 160 k-points) on 16 vCPUs (AMD EPYC), summing to 32 min.", "r²SCAN single point, 10 runs (30 atoms, 160 k-points, spin-polarised, light settings): 5.8 to 20 min each on 32 vCPUs, summing to 1.7 h.", "r²SCAN single point, with its SCF unconverged, 4 runs (30 atoms, 160 k-points, spin-polarised, light settings): 7.5 to 13 min each on 16 vCPUs (AMD EPYC), summing to 40 min.", "r²SCAN relaxation (60 atoms, 40 k-points, spin-polarised, 8 steps): 7.4 min on 16 vCPUs (AMD EPYC).", "r²SCAN single point with band energies (60 atoms, 108 k-points, bands at 54 k-points, spin-polarised): 2.7 min on 16 vCPUs (AMD EPYC).", "Together these used 80 vCPU-hours."]}}